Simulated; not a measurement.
{"formula": "Li3MnAmN3", "space_group": "R-3", "property": "magnetic ground state among collinear orders", "method": {"name": "r²SCAN", "program": "dft", "known_error": "On compounds of Ce, Yb and the actinides in our tests, it told rightly whether a magnet has a net moment or is an antiferromagnet in 29 of 41, and gave moments to 30 of 43 that have no magnetic order."}, "notes": ["The moments are spins alone, and a site's is that within a sphere whose radius is about 0.4 of its atom's shortest bond.", "The values with spin–orbit coupling rest on a further run, with no atom moved and the spins started along c. All the others leave it out.", "Nearly all the compounds of Am from which the hull is built are copies of like elements' compounds, so a missing competing phase is likelier than usual.", "A partly filled 5f shell has several states in r²SCAN, and a calculation can end in one that is up to 0.1 eV per atom above the lowest, with another gap and another ranking of the magnetic orders. In our tests against measurement, r²SCAN bound trivalent americium too weakly, by about 0.8 eV for each Am atom, and tetravalent by 0.4. So it can make americium divalent where it really isn't.", "The moments on americium are the spins alone, without the orbital moment. In trivalent americium, the usual kind, the orbital moment cancels the spin, so americium may really have no moment.", "r²SCAN puts the filled 5f levels of americium too high and the empty ones too low, so the real gap may be much wider than r²SCAN's.", "The ground state's two gaps alone don't show whether spin–orbit coupling has inverted the bands.", "With spin–orbit coupling a gap in r²SCAN is usually too narrow, unless the bands are inverted, so it needn't be nearer the real one than the gap without."], "caution": "Some of these results are doubtful; see the notes after them.", "structure": {"cell": {"a": 5.731, "c": 18.764}, "sites": [["Li", "18f", 0.0318, 0.3947, 0.3691], ["Mn", "6c", 0, 0, 0.4368], ["Am", "6c", 0, 0, 0.154], ["N", "18f", 0.0121, 0.3087, 0.5884]], "relaxed_in": "r²SCAN", "starting_structure": "a guess, made by putting other elements into another crystal's structure, with its cell estimated from like compounds, by learned potentials and a fit to DFT's volumes"}, "values": {"magnetic_order": "antiferromagnetic", "kind_of_order_is_decided_in_this_method": true, "net_moment_μB_per_formula_unit": 0.0, "site_moments_μB": {"Mn": [1.95, -1.95], "Am": [5.71, -5.71], "N": [0.03, -0.03]}, "with_spin_orbit": {"sizes_of_spin_moments_μB": {"Mn": 1.98, "Am": 5.47}}, "without_it_on_the_same_k_points": {"sizes_of_spin_moments_μB": {"Mn": 1.95, "Am": 5.71}}, "list_of_orders": [{"order": "spins opposed in none of the Mn–Mn pairs at 2.57 Å, none of the Am–Am pairs at 3.35 Å and all of the Mn–Mn pairs at 4.95 Å", "energy_meV_per_magnetic_atom": -3.1}, {"order": "parallel spins", "energy_meV_per_magnetic_atom": 0}, {"order": "the ground state's order (spins opposed in all of the Mn–Mn pairs at 2.57 Å, all of the Am–Am pairs at 3.35 Å and all of the Mn–Mn pairs at 4.95 Å)", "energy_meV_per_magnetic_atom": 12.4}]}, "ground_state": {"method": "r²SCAN", "program": "dft", "energy_above_hull_meV_per_atom": 35}, "notes_on_the_results": {"notes": ["By their coarse meshes of k-points, the list's energies can be several meV off.", "Spins are opposed in all of the Mn–Mn pairs at 2.37 Å and in all of the Am–Am pairs at 3.34 Å.", "This is the lowest state found from 24 collinear starts. The list's distances and energies, per Mn or Am atom, are from rougher runs with fewer k-points, on the structure relaxed from parallel spins. With the two compared states relaxed and with the full k-points, this state lies 18.2 meV per Mn or Am atom below the state whose large Mn and Am spins are parallel. The order that is lowest in the list has no final run to set against this one, so the pattern of the opposed spins is in doubt. The list leaves out further states, from +14.1 up. In the list, the states at −3.1 and 0 are metals.", "This order ends lower than in the list, after a relaxation that shifts atoms by up to 0.10 Å."]}}